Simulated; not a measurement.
{"formula": "Bi2Cu2O2SeS", "space_group": "P4mm", "property": "electronic permittivity and Born charges", "method": {"name": "HSE06 perturbation theory, with the ions held, on the structure from r²SCAN", "program": "dft", "known_error": "In our tests of HSE06 on 19 crystals without moments, the electronic permittivity was typically 2% from the measured one, and at worst 35% too low."}, "notes": ["The indices and the reflectance, at normal incidence, hold well below the gap and above the vibrations, and the polarisability is by Clausius and Mossotti's relation. A single permittivity is a mean over directions, and the single index and the reflectance follow from the mean electronic permittivity. The principal indices are listed lowest first, and the birefringence is their spread.", "Tensors have x along a and y in the plane of a and b, and a Born tensor is that of the atom at its site's listed position, with a row for each direction of the field. An element's sites are numbered in the structure's order.", "The structure's stability wasn't tested in HSE06.", "The remaining notes are on the crystal's structure and ground state.", "The ground state's two gaps alone don't show whether spin–orbit coupling has inverted the bands.", "r²SCAN puts Cu's and Ag's filled d levels too high, so such a compound's gap is typically 0.6 to 1.1 eV too narrow, and can close.", "With spin–orbit coupling a gap in r²SCAN is usually too narrow, unless the bands are inverted, so it needn't be nearer the real one than the gap without."], "caution": "Some of these results are doubtful; see the notes after them.", "values": {"electronic_permittivity": 10.0, "refractive_index": 3.16, "principal_refractive_indices": [3.018, 3.235, 3.235], "birefringence": 0.217, "reflectance_below_the_gap": 0.27, "electronic_polarisability_Å3_per_formula_unit": 24.0, "electronic_permittivity_tensor": [[10.5, 0, 0], [0, 10.5, 0], [0, 0, 9.11]], "born_charges_e": [{"site": "Bi1", "mean": 5.81, "tensor": [[5.79, 0, 0], [0, 5.79, 0], [0, 0, 5.86]]}, {"site": "Bi2", "mean": 5.98, "tensor": [[6.26, 0, 0], [0, 6.26, 0], [0, 0, 5.43]]}, {"site": "Cu", "mean": 1.05, "tensor": [[1.13, 0, 0], [0, 1.07, 0], [0, 0, 0.93]]}, {"site": "O", "mean": -3.95, "tensor": [[-3.82, 0, 0], [0, -4.01, 0], [0, 0, -4.0]]}, {"site": "Se", "mean": -3.07, "tensor": [[-3.36, 0, 0], [0, -3.36, 0], [0, 0, -2.49]]}, {"site": "S", "mean": -2.93, "tensor": [[-3.07, 0, 0], [0, -3.07, 0], [0, 0, -2.67]]}]}, "structure": {"cell": {"a": 3.891, "c": 8.831}, "sites": [["Bi", "1a", 0, 0, 0], ["Bi", "1b", 0.5, 0.5, 0.2859], ["Cu", "2c", 0.5, 0, 0.6604], ["O", "2c", 0.5, 0, 0.1394], ["Se", "1a", 0, 0, 0.4735], ["S", "1b", 0.5, 0.5, 0.8097]], "relaxed_in": "r²SCAN", "starting_structure": "a calculated one from the Open Quantum Materials Database"}, "ground_state": {"method": "r²SCAN", "program": "dft", "energy_above_hull_meV_per_atom": 0, "magnetic_order": "none"}, "notes_on_the_results": {"notes": ["Those differ slightly, which adds to the error of any difference between the runs, and can by itself fail a check.", "The field's first k-mesh was too coarse, so HSE06's response is from a finer one.", "Where the gap without exact exchange is narrow or closed, as it is here, HSE06's electronic permittivity can be far off. In our test on PbS, as HSE06 relaxed it, it was 24% too low.", "Spin–orbit coupling more than halves the gap in r²SCAN, so these values, which leave it out, may be far off."]}, "run_times": {"this_property": ["HSE06 single point (8 atoms, 64 k-points): 15 s on 16 vCPUs (AMD EPYC).", "HSE06 DFPT permittivity and Born charges with their ground state (8 atoms, 64 k-points): 4.3 min on 16 vCPUs (AMD EPYC).", "r²SCAN DFPT permittivity and Born charges with their ground state (8 atoms, 64 k-points): 95 s on 4 vCPUs (AMD EPYC).", "r²SCAN DFPT permittivity and Born charges with their ground state (8 atoms, 294 k-points, further k-points of its own for the field's response): 24 s on 16 vCPUs (AMD EPYC).", "HSE06 DFPT permittivity and Born charges with their ground state (8 atoms, 324 k-points, further k-points of its own for the field's response): 2.2 min on 32 vCPUs (AMD EPYC).", "Together these used 2.6 vCPU-hours."]}}